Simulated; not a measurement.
{"formula": "GaAl3P4", "space_group": "P-43m", "property": "a dopant's or impurity's charge states, levels and formation energy", "of": {"defect": "Se on P's site"}, "series": ["Guests on P's site in GaAl3P4 (P-43m)", "Se on P's site in different crystals"], "results": {"r²SCAN": {"method": {"name": "r²SCAN supercell at one k-point, searched from several starting structures in PBEsol, corrected for its size, and set against HSE06's band edges, with the energies of the states that are stable or nearly so from a larger supercell of 96 atoms", "program": "VASP 6.6.1 for the supercells and the alignment of the band edges, and our DFT code for the host's permittivities, gap in HSE06 and competing phases, with our own scripts for the search, the relaxations and the size correction", "known_error": "As it's run here, 16 levels of single donors were 0.12 eV from measured ones on average, or 39% of their mean depth. It gave no value for 4 more, which may be the harder ones. The tests of the method as it's run here weren't blind: the calculation, and our rules for which values count, were refined after results on those cases had been seen, though nothing was fitted to them. With earlier builds and no larger supercell, a blind test missed our pass mark on 20 donors, whose depths were 0.15 eV from measured ones on average (75% of the mean depth). Formation energies were checked only for 8 interstitial 3d metals in Si, and were 0.43 eV (16%) from measured ones on average, and mostly too low.", "formation_energies": "They are VASP's, all shifted by under 0.01 eV, which is our DFT code's difference from it on single points at a charge of +1, each with its own elements. That is because VASP's PAW files here are lighter."}, "values": {"host_band_gap_in_HSE06_eV": 2.31, "stable_charges": [1, 0], "further_charges_may_be_stable": true, "transition_levels": [{"charges": "+1/0", "rests_on": "a hydrogen-like model with r²SCAN's band mass", "above_valence_band_eV": 2.16, "below_conduction_band_eV": 0.15, "kind": "shallow donor"}], "formation_energy_with_fermi_level_at_valence_band_top_eV": {"+1": -1.12, "0": 1.04}, "formation_energy_with_fermi_level_in_mid_gap_eV": 0.03, "growth_for_these_energies": {"favours_the_defect": "most", "chemical_potentials_from_elements_at_0_K_eV": {"Se": -1.38, "P": -1.04}, "in_equilibrium_with": ["solid GaP from the Materials Project", "solid GaSe from the Materials Project"]}}, "bader_charges": {"method": "Bader's partition of r²SCAN's density in our DFT code, on VASP's structures and spins, in units of e. They are usually much smaller than formal charges.", "by_the_cell's_charge": {"+1": {"guest": -1.41, "atom_that_it_replaces": -1.89, "nearest_neighbours": [{"element": "Ga", "count": 1, "mean_charge": 0.95, "in_the_perfect_crystal": 0.93}, {"element": "Al", "count": 3, "mean_charge": 2.21, "in_the_perfect_crystal": 2.21}]}}}, "second_code": {"method": "Our DFT code repeated the stable states in r²SCAN as single points on VASP's structures and spins, with its own PAW files and its own energies of the elements. It then searched each for a lower electronic state, with the spin free and the atoms held. The structures, the band edges, any change in a larger supercell and any hydrogen-like estimate are taken from the first calculation, so those aren't checked.", "formation_energy_from_the_elements_in_mid_gap": {"VASP_eV": -0.3, "dft_eV": -0.3, "difference_as_percent": 1.3}, "search_by_charge": {"+1": "It found no state more than 0.05 eV lower."}}}, "HSE06": {"method": {"name": "HSE06 supercell at one k-point, with the atoms relaxed from where r²SCAN left them after a search in PBEsol, and corrected for its size, with r²SCAN's changes of energy in a larger supercell of 96 atoms", "program": "Our DFT code, after the semilocal runs in VASP 6.6.1, with our own scripts for the search, the relaxations and the size correction", "known_error": "As it's run here, 19 levels of single donors were 0.10 eV from measured ones on average, or 32% of their mean depth. It gave no value for 1 more, which may be the harder ones. The tests of the method as it's run here weren't blind: the calculation, and our rules for which values count, were refined after results on those cases had been seen, though nothing was fitted to them. With an earlier build of VASP, no larger supercell and the atoms held, a blind test missed our pass mark on 20 donors, whose depths were 0.13 eV from measured ones on average (59% of the mean depth)."}, "values": {"host_band_gap_eV": 2.31, "stable_charges": [1, 0], "further_charges_may_be_stable": true, "transition_levels": [{"charges": "+1/0", "rests_on": "a hydrogen-like model with r²SCAN's band mass", "above_valence_band_eV": 2.16, "below_conduction_band_eV": 0.15, "kind": "shallow donor"}]}}, "DD-RSH-CAM": {"method": {"name": "DD-RSH-CAM supercell at one k-point, with the atoms relaxed from where r²SCAN left them after a search in PBEsol, and corrected for its size, with r²SCAN's changes of energy in a larger supercell of 96 atoms", "program": "Our DFT code, after the semilocal runs in VASP 6.6.1, with our own scripts for the search, the relaxations and the size correction", "known_error": "As it's run here, 20 levels of single donors were 0.15 eV from measured ones on average, or 50% of their mean depth, and mostly too deep. The tests of the method as it's run here weren't blind: the calculation, and our rules for which values count, were refined after results on those cases had been seen, though nothing was fitted to them. With an earlier build of VASP, no larger supercell and the atoms held, a blind test missed our pass mark on 17 donors, whose depths were 0.19 eV from measured ones on average (79% of the mean depth)."}, "values": {"host_band_gap_eV": 2.46, "stable_charges": [1, 0], "further_charges_may_be_stable": true, "transition_levels": [{"charges": "+1/0", "rests_on": "a hydrogen-like model with r²SCAN's band mass", "above_valence_band_eV": 2.31, "below_conduction_band_eV": 0.15, "kind": "shallow donor"}]}}}, "agreement": "The functionals r²SCAN, HSE06 and DD-RSH-CAM agree that this defect can turn positive (a donor level), and that it is stable at a charge of +1 and 0. A level counts here however deep it is, and needn't dope the crystal. Further charges may be stable in each. The one level that can be compared is (+1/0): r²SCAN, HSE06 and DD-RSH-CAM make it shallow by the same hydrogen-like model, and differ by under 1% of the gap. These results aren't independent: the hybrids start from r²SCAN's structures and spins, or from each other's, and try no other charge, and r²SCAN takes HSE06's band edges.", "formation_energy_from_the_elements_in_mid_gap": {"about": "The guest comes from its element at 0 K, and any atom that it replaces returns to its own, so no compound limits their chemical potentials. The Fermi level is in the middle of HSE06's gap, and each method has its own lowest charge there. The elements have r²SCAN's structures and magnetic orders in each method, but for weak moments and moves worth under 0.05 eV, and any change that r²SCAN found in a larger supercell is added in each. Unless it's noted otherwise, the r²SCAN and rev-vdW-DF2 values are VASP's, shifted by our DFT code's difference from it on single points in r²SCAN. The HSE06 value comes from the same code and supercells as its levels, with no dispersion forces. The rev-vdW-DF2 value comes from single points in VASP on r²SCAN's structures and spins, at each charge within 0.5 eV of the lowest in r²SCAN. HSE06's and rev-vdW-DF2's formation energies haven't been checked against measurements.", "r²SCAN": {"program": "VASP, shifted towards our DFT code", "charge": 1, "energy_eV": -0.3}, "HSE06": {"program": "our DFT code", "charge": 1, "energy_eV": -0.31, "by_charge_with_fermi_level_at_valence_band_top_eV": {"+1": -1.46}}, "rev-vdW-DF2": {"program": "VASP, shifted towards our DFT code", "charge": 1, "energy_eV": -0.19}, "agreement": {"on_the_sign": "they agree", "spread_eV": 0.12, "spread_as_percent_of_the_mean_size": 45}}, "explaining_quantities": {"about": "These are for the first supercell, and the charges that came out stable, except those whose energy is only an estimate. Each functional relaxes from the last one's structure, and stops once it's predicted to gain under 8 meV more (16 in r²SCAN, after its first step), so distances may be a few hundredths of an Å off its own minimum, or still the last one's. One k-point can split bonds that should be equal, by as much as 6% for a soft centre in a narrow gap, and so a splitting of that size doesn't show a real distortion. A guest's move off its site may be false too. Orbitals are Kohn–Sham ones at the supercell's one k-point, which misses the band edges, and count from that functional's own valence-band top with no correction for the cell's charge, so they aren't transition levels. The nearest atoms needn't all be bonded.", "host_band_edges_on_r²SCAN's_structure_with_the_mean_potentials_aligned": {"r²SCAN": {"valence_band_top_eV": 0.0, "conduction_band_bottom_eV": 1.94}, "HSE06": {"valence_band_top_eV": -0.29, "conduction_band_bottom_eV": 2.02}}, "host_static_permittivity_in_r²SCAN_principal_values": [10.0, 10.0, 10.0], "r²SCAN": {"moments_and_shares": "within VASP's atomic spheres", "nearest_atoms_of_the_replaced_atom_Å": {"Al": [2.37, 2.37, 2.37], "Ga": [2.37]}, "by_charge": {"+1": {"no_atom_moved_in_this_functional": true, "nearest_atoms_Å": {"Al": [2.5, 2.5, 2.5], "Ga": [2.55]}, "guest_off_its_site_Å": 0.01, "largest_move_of_a_host_atom_Å": 0.18, "the_cell's_moment_μB": 0, "highest_filled_orbital": {"eV": -0.59, "percent_on_the_guest": 1}, "lowest_empty_orbital": {"eV": 2.23, "percent_on_the_guest": 4}}}}, "HSE06": {"moments_and_shares": "Hirshfeld's and Voronoi's, in our DFT code", "nearest_atoms_of_the_replaced_atom_Å": {"Al": [2.37, 2.37, 2.37], "Ga": [2.37]}, "by_charge": {"+1": {"no_atom_moved_in_this_functional": true, "nearest_atoms_Å": {"Al": [2.5, 2.5, 2.5], "Ga": [2.55]}, "guest_off_its_site_Å": 0.01, "largest_move_of_a_host_atom_Å": 0.18, "the_cell's_moment_μB": 0, "highest_filled_orbital": {"eV": -0.62, "percent_on_the_guest": 1}, "lowest_empty_orbital": {"eV": 2.63, "percent_on_the_guest": 2}}}}, "DD-RSH-CAM": {"moments_and_shares": "Hirshfeld's and Voronoi's, in our DFT code", "nearest_atoms_of_the_replaced_atom_Å": {"Al": [2.37, 2.37, 2.37], "Ga": [2.38]}, "by_charge": {"+1": {"no_atom_moved_in_this_functional": true, "nearest_atoms_Å": {"Al": [2.5, 2.5, 2.5], "Ga": [2.56]}, "guest_off_its_site_Å": 0.01, "largest_move_of_a_host_atom_Å": 0.18, "the_cell's_moment_μB": 0, "highest_filled_orbital": {"eV": -0.62, "percent_on_the_guest": 1}, "lowest_empty_orbital": {"eV": 2.8, "percent_on_the_guest": 2}}}}}, "structure": {"host": {"relaxed_in": "r²SCAN", "relaxed_by": "our DFT code", "cell": {"a": 5.473}, "sites": [["Ga", "1a", 0, 0, 0], ["Al", "3c", 0, 0.5, 0.5], ["P", "4e", 0.2502, 0.2502, 0.2502]], "starting_structure": "an ordered model of a disordered alloy, made by putting other elements into a structure from the Materials Project or the Crystallography Open Database and relaxing it with the learned potential PET-OMat"}, "defect_in_r²SCAN": {"supercell_vectors_Å": [[-5.473, -5.473, 5.473], [-5.473, 5.473, 5.473], [-5.473, 0.0, -10.945]], "the_16_nearest_atoms_from_the_guest_by_charge_Å": {"+1": [["Al", 1.45, 1.45, -1.43], ["Al", -1.44, 1.44, 1.45], ["Al", 1.45, -1.44, 1.45], ["Ga", -1.47, -1.47, -1.47], ["P", -0.01, 2.74, -2.74], ["P", -2.74, 2.74, -0.01], ["P", 0.02, 2.74, 2.75], ["P", 2.75, -0.02, -2.74], ["P", 2.75, -2.74, -0.01], ["P", -2.74, -0.02, 2.75], ["P", 0.0, -2.74, 2.75], ["P", 2.75, 2.74, 0.02], ["P", -2.75, 0.02, -2.75], ["P", 0.02, -2.75, -2.75], ["P", 2.75, 0.02, 2.75], ["P", -2.75, -2.75, 0.02]]}}}, "notes": {"on all the methods": ["Charges from +1 to −1 were calculated, in a supercell of 48 atoms whose images lie 9.5 Å apart. There, at one mean-value k-point, away from Γ, VASP relaxed 15 defect structures with PBEsol, and then, with r²SCAN, the best at each charge that the defect held. A relaxation stops, often at its first step in the second functional, once it is predicted to gain under 4 meV more in the first or 8 meV in the second (16 after its first step), and that gain is counted. One that runs out of steps may have up to 50 meV left. The size correction (after Kumagai and Oba) uses a static permittivity of 10.0. Of the structures in PBEsol, 4 began from random distortions, at a charge of +1. Where PBEsol left other forms near the best there, the lowest few were relaxed in r²SCAN too. That stage found no clearly lower state that is counted.", "At a charge of −1 the extra electrons spread widely from each of the search's usual starting structures that settled in PBEsol, whose conduction band lies too low. So four distorted starting structures were relaxed again at a k-point where that band lies 0.55 eV higher. The lowest structure that kept those electrons localised was relaxed in r²SCAN at the usual k-point, but gave no such state there. A DX centre isn't ruled out.", "Only the nearest neighbours are listed, so longer bonds may be left out.", "Every value leaves out spin–orbit coupling, which in r²SCAN narrows the host's gap by 0.02 eV (1%).", "The host was relaxed with its symmetry kept. On a coarser k-mesh that both codes took, VASP's gap with the supercell's PAW files differs from our DFT code's in HSE06 by +0.003 eV (+0.1%), and in DD-RSH-CAM by +0.009 eV (+0.4%).", "DD-RSH-CAM's share of exact exchange comes from the electronic permittivity in r²SCAN, and wasn't made self-consistent. Fitted to the screening in the random-phase approximation on r²SCAN's bands, its inverse range is 1.24 Å⁻¹.", "The search can still miss a lower structure. In 91 settled defects of a random sample, twelve further random starting structures at each charge that they held lowered the least energy at some Fermi level by over 0.1 eV in 11, in r²SCAN's first supercell. The median of those falls was 0.4 eV (17% of the gap), and the largest 1.9 eV. Counting unstable charges too, 27 of 424 states fell by over 0.1 eV. This record's values include no such further random structures.", "To scale any error here, 0.1 eV is 4.3% of this crystal's gap in HSE06. The tests and other runs of ours that the methods' notes cite mostly used earlier builds of the programs."], "on r²SCAN": ["Aligned by the mean electrostatic potential, HSE06's valence-band top lies 0.29 eV below r²SCAN's, and its conduction-band bottom 0.08 eV above r²SCAN's, whose gap is 1.94 eV with the supercell's settings. Unless it is said below, a deep level stays put while those edges move, so its depth changes by that edge's shift.", "With r²SCAN, VASP also relaxed the states that are stable or nearly so in a larger supercell, of 96 atoms whose images lie 13.4 Å apart, and corrected them likewise. That changed their energies by 0.00 eV at +1. The results include those changes, while the structures are the first cell's. Any other charge takes the change of the nearest one that was repeated. Counting from the valence-band top, the first cell alone gave (+1/0) shallow, about 0.15 eV from the conduction-band bottom by a hydrogen-like model.", "The level (+1/0) is shallow: no deeper state of its electron was found by a search that began in PBEsol, and a hydrogen-like model with a calculated band mass of 1.1 free-electron masses binds it by roughly 0.15 eV.", "At a charge of +1, it has 3 Al at 2.50 Å and 1 Ga at 2.55 Å, where P had 1 Ga at 2.37 Å and 3 Al at 2.37 Å.", "These energies put the crystal 3 meV per atom above its competing phases of other formulas, which is within the functional's error, so it is taken as level with them, which narrows the chemical potentials' range or fixes them.", "With the Fermi level less than 1.12 eV above the valence-band top its energy is below zero, so it would form until it had pushed the Fermi level back.", "The chemical potentials rest on energies at 0 K in r²SCAN, by our DFT code, of the elements, the host and any competing phases, each relaxed within its symmetry and searched for lower magnetic states in small cells. Those phases were picked from lists of known and predicted crystals by earlier calculations and learned potentials' estimates, so one may have been missed. Unmeasured cells that seem to be only the host with a little of the guest weren't counted.", "The formation energy depends only on the difference between the two chemical potentials, and other pairs may give the same."], "on HSE06": ["Our DFT code then relaxed the perfect cell and two of the defect's structures in HSE06, on the same lattice. The perfect cell's atoms hardly moved. The valence-band top and the gap of 2.31 eV are HSE06's by our DFT code for the crystal's own cell, whose atoms were relaxed likewise, but on a k-mesh and with its symmetry kept. That hardly changed the gap.", "At each structure's end our DFT code searched for a lower electronic state, with the net spin free. The atoms were held in that search, so it can miss a state that is lower only once they have moved. For the states that count it found none more than 0.03 eV lower.", "With r²SCAN, VASP also relaxed the states that are stable or nearly so in a larger supercell, of 96 atoms whose images lie 13.4 Å apart, and corrected them likewise. That changed their energies by 0.00 eV at +1. HSE06 wasn't run in that cell, and its energies at those charges are given the same changes. Any other charge takes the change of the nearest one that was repeated.", "As the Fermi level rises through the gap, the defect's charge goes from +1 to 0. (+1/0) is shallow: no deeper state of its electron was found, and a hydrogen-like model with a calculated band mass of 1.1 free-electron masses binds it by roughly 0.15 eV. No negative state was found to be stable in the gap.", "Counting from the valence-band top, the study from r²SCAN's energies, in the same gap, has (+1/0) shallow, about 0.15 eV from the conduction-band bottom by a hydrogen-like model.", "At a charge of +1, it has 3 Al at 2.50 Å and 1 Ga at 2.55 Å, where P had 1 Ga at 2.37 Å and 3 Al at 2.37 Å.", "In HSE06 some of the charge is in a band at a charge of 0, so that state is left out.", "The defect's own relaxation in HSE06 gained 0.00 eV at +1.", "These further numbers aren't settled. A state at a charge of 0 isn't counted, since some of the charge is in a band. If it is counted, then by HSE06's own states, at +1 and 0, (+1/0) lies 0.04 eV inside the conduction band. The energy of so spread an electron depends on the cell. At its one k-point, the perfect crystal's lowest empty level lies 0.44 eV above the conduction-band bottom, and the electron gains up to 0.13 eV by exchange with itself.", "A shallow level's depth isn't the hybrid's own, since the model takes the mass and permittivity that the study in r²SCAN used."], "on DD-RSH-CAM": ["Our DFT code then relaxed the perfect cell and two of the defect's structures in DD-RSH-CAM, on the same lattice. The perfect cell's atoms moved by up to 0.01 Å, which gained 0.01 eV, and the defect's structures were given the same moves beforehand. The valence-band top and the gap of 2.46 eV are DD-RSH-CAM's by our DFT code for the crystal's own cell, whose atoms were relaxed likewise, but on a k-mesh and with its symmetry kept. That widened the gap by 0.01 eV. DD-RSH-CAM's share of exact exchange falls from 100% at short range to 13% at long range, which is the inverse of the crystal's electronic permittivity, and is half way between at 0.4 Å.", "At each structure's end our DFT code searched for a lower electronic state, with the net spin free. The atoms were held in that search, so it can miss a state that is lower only once they have moved. For the states that count it found none more than 0.03 eV lower.", "With r²SCAN, VASP also relaxed the states that are stable or nearly so in a larger supercell, of 96 atoms whose images lie 13.4 Å apart, and corrected them likewise. That changed their energies by 0.00 eV at +1. DD-RSH-CAM wasn't run in that cell, and its energies at those charges are given the same changes. Any other charge takes the change of the nearest one that was repeated.", "As the Fermi level rises through the gap, the defect's charge goes from +1 to 0. (+1/0) is shallow: no deeper state of its electron was found, and a hydrogen-like model with a calculated band mass of 1.1 free-electron masses binds it by roughly 0.15 eV. No negative state was found to be stable in the gap.", "Counting from the valence-band top, the study from r²SCAN's energies, in HSE06's gap of 2.3 eV, has (+1/0) shallow, about 0.15 eV from the conduction-band bottom by a hydrogen-like model.", "At a charge of +1, it has 3 Al at 2.50 Å and 1 Ga at 2.56 Å, where P had 3 Al at 2.37 Å and 1 Ga at 2.38 Å.", "In DD-RSH-CAM some of the charge is in a band at a charge of 0, so that state is left out.", "The defect's own relaxation in DD-RSH-CAM gained 0.00 eV at +1.", "These further numbers aren't settled. A state at a charge of 0 isn't counted, since some of the charge is in a band. If it is counted, then by DD-RSH-CAM's own states, at +1 and 0, (+1/0) lies 0.05 eV below the conduction-band bottom. The energy of so spread an electron depends on the cell. At its one k-point, the perfect crystal's lowest empty level lies 0.46 eV above the conduction-band bottom, and the electron gains up to 0.24 eV by exchange with itself.", "A shallow level's depth isn't the hybrid's own, since the model takes the mass and permittivity that the study in r²SCAN used."]}, "run_times": ["HSE06 single point, with a search for lower states, in our DFT code (48 atoms): 61 s on 8 vCPUs (AMD EPYC).", "HSE06 relaxation, with a search for lower states, in our DFT code, 3 runs (48 atoms): 26 to 252 s each on 8 vCPUs (AMD EPYC, Intel Xeon).", "HSE06 band edges of the host in our DFT code (8 atoms): 6 s on 16 vCPUs (AMD EPYC).", "HSE06 relaxation of the host's own cell in our DFT code (8 atoms): 13 s on 8 vCPUs (AMD EPYC).", "HSE06 band edges of the host in our DFT code (8 atoms): 11 s on 8 vCPUs (AMD EPYC).", "DD-RSH-CAM single point, with a search for lower states, in our DFT code (48 atoms): 70 s on 8 vCPUs (AMD EPYC).", "DD-RSH-CAM relaxation, with a search for lower states, in our DFT code, 3 runs (48 atoms): 40 to 389 s each on 8 vCPUs (AMD EPYC, Intel Xeon).", "DD-RSH-CAM band edges of the host in our DFT code (8 atoms): 5 s on 16 vCPUs (AMD EPYC).", "DD-RSH-CAM relaxation of the host's own cell in our DFT code (8 atoms): 17 s on 8 vCPUs (AMD EPYC).", "DD-RSH-CAM band edges of the host in our DFT code (8 atoms): 25 s on 8 vCPUs (Intel Xeon).", "HSE06 single point of a reference in our DFT code, 2 runs (3 to 4 atoms): 9 to 17 s each on 8 vCPUs (AMD EPYC).", "r²SCAN single point, with a search for lower states, in our DFT code, 2 runs (48 atoms): 29 s each on 8 vCPUs (AMD EPYC).", "r²SCAN single point of a reference in our DFT code, 2 runs (3 to 4 atoms): 3 to 4 s each on 8 vCPUs (AMD EPYC)."]}